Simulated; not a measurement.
{"material": "Hf0.5Zr0.5O2 with La on 6.25% of the cation sites and compensating vacancies on 1.56% of the O sites, as a (111) film at -3% biaxial strain", "series": ["Hf0.5Zr0.5O2 with 2 X on cation sites and 1 anion vacancy, in a cell of 32 formula units, as a (111) film at -3% strain: the element X changes", "Hf0.5Zr0.5O2 with 2 La on cation sites and 1 anion vacancy, in a cell of 32 formula units, as a (111) film: the strain changes", "Fluorite oxides with 2 La on cation sites and 1 anion vacancy, in a cell of 32 formula units, as a (111) film at -3% strain: the host changes"], "method": "Plane-wave PAW DFT in our DFT code, with static nuclei, in a neutral periodic cell of 32 formula units, Hf15Zr15La2O63. Structures were searched with the learned potential PET-MAD, which also proposed the steps, and relaxed on r²SCAN+rVV10's forces at the k-point (¼, ¼, ¼). Values in r²SCAN, PBEsol and LDA are each relaxed again in that functional, on its own lattice, and HSE06's are single points on the r²SCAN+rVV10 structures. Energies, gaps and charges are taken on four k-points that include Γ, after a search for lower electronic states, which also tries spin in the main method, and in the others if the gap is narrow. A gap is between the last filled and the first empty level there, a defect's included. The smooth cutoff is centred at 570 eV, or 510 eV in HSE06. The film is a bulk cell with no surfaces, whose plane is held at this strain from the same composition's stress-free polar phase (positive is tensile). It can stretch and shear out of that plane. The polar phase's long axis is a, its polar and spacer layers alternate along b, and its polar axis is c. Space groups are those of the pure oxides. The starting state was tested for a plateau by relaxing its atoms further, towards 0.001 eV/Å, and then its cell if they moved, and any fall of over 0.5 meV per formula unit was kept. The reversed states and any minimum on a route weren't tested so. The cations are in one fixed quasi-random arrangement. Coordinations are Hoppe's effective ones, with their weighted bond lengths. The dopants' and vacancies' sites aren't searched again in the reversed state, so it can differ in energy. Uniform reversal is a climbing elastic band on which the rows of anions along c are held in step, as is the ions' net shift along a and b. The atoms are otherwise free. A barrier is its top over the starting state. That top wasn't tested for a second unstable direction, so a lower way may lie beside it. The polarisation is half the charge that a reversal moves along c, by Berry phases. Those phases, and the images' and the reversed state's energies, are at (¼, ¼, ¼). The steepest slope is the field along c at which the band's own path would run downhill throughout. Nothing is relaxed in a field, so it only estimates the intrinsic coercive field. Real films switch by nuclei and moving walls, at lower fields. The free path holds no atoms, and its barrier depends on the cell's size. It was searched with PET-MAD, on which its way between the saddles rests. The other methods have only the saddle that is highest in the main one.", "known_errors": ["The checks against measurements give mean differences, for r²SCAN+rVV10 unless another method is named. Our marks were set beforehand. A value's is in brackets, and changes between compositions or stresses have to be within 50% of their size, with 80% going the right way.", "The polarisation by the tetragonal route, against spontaneous ones inferred from Y-doped HfO2 films: 12% off on 3 values (mark 20%). This met our marks.", "That polarisation, against √3 times the remanent one of (111) HfO2 films with Ce, Y or Zr: 2.1 times as large on 5 values (mark 20%); the changes are 46% off; 2 of 2 go the right way. This missed our marks. A remanent value counts only the part of a film that is polar and switches.", "The steepest slope of a uniform reversal's energy against its polarisation, on the route where it's least, against the coercive fields along c of (111) HfO2 films with Ce, Y or Zr: 7.7 times as large on 5 values (mark 50%). This missed our marks. Films switch by nuclei and moving walls.", "Barriers have no measured values. Other dopants weren't checked, nor the effects of vacancies or strain.", "VASP's r²SCAN+rVV10 differs by 4% on 22 barriers (of 74 meV per formula unit on average).", "In undoped crystals, on 24 barriers (of 106 meV per formula unit on average), the differences from the RPA are 5% for r²SCAN+rVV10, 7% for r²SCAN, 5% for PBEsol, 9% for LDA and 12% for HSE06.", "The free path is searched twice, the second time harder, and the lower sound one is kept. ", "Our DFT code warns that the Berry phases' mesh is coarse, but 2×2×4 k-points changed 15 polarisations by 0.3% at most.", "Another quasi-random arrangement of the dopants changed 48 uniform barriers by 11% on average, and 37 meV per formula unit at most."], "doubts": ["Some of these results are doubtful; see the notes after them."], "starting_state": {"r²SCAN+rVV10": {"a_b_c_A": [5.213, 5.027, 5.085], "angles_deg": [87.3, 87.6, 87.8], "volume_per_cation_site_A3": 33.23, "by_element": {"La": {"coordination": 7.0, "bond_A": 2.392, "bader_charge_e": 2.14}, "Hf": {"coordination": 6.6, "bond_A": 2.111, "bader_charge_e": 2.72}, "Zr": {"coordination": 6.5, "bond_A": 2.118, "bader_charge_e": 2.67}, "O": {"coordination": 3.3, "bond_A": 2.119, "bader_charge_e": -1.35}}, "mean_anion_shifts_from_fluorite_A": {"tetragonal_along_a": 0.345, "polar_along_c": 0.273, "antipolar_along_c": 0.266}, "mean_stress_in_the_plane_GPa": -11.7}, "gap_eV": {"r²SCAN+rVV10": 4.13, "HSE06": 5.24}}, "uniform_reversal": {"by the tetragonal structure": {"motion": "The threefold oxygens go back through their fluorite sites, and the same layers end polar.", "no_band_to_a_reversed_state": "In r²SCAN+rVV10 the reversed state relaxed to a structure nearer to the tetragonal phase. It ended 0.32 Å rms from the pure tetragonal phase, with 1 atom over 0.7 Å from its sites, and 18% of the way to the antipolar phase.", "HSE06_along_the_band": {"about": "The r²SCAN+rVV10 top is image 2, where the start is 0. HSE06 was run on each inner image whose r²SCAN+rVV10 energy over the start is positive and exceeds 80% of HSE06's at that top, and its highest counts as its top. Its own path wasn't relaxed.", "energy_by_image_meV_per_formula_unit": {"1": 1.8, "2": 6.2, "3": -1.7}}, "r²SCAN+rVV10": {"tetragonal_minimum": "a distorted one, in which only 4% of the Hf and Zr that could have eight bonds keep them", "anions'_mean_travel_against_the_cations_A": 0.174, "effective_charge_of_an_anion_over_that_travel_e": -1.99, "images": {"charge_switched_uC_per_cm2": [0.0, 6.8, 15.2, 21.4, 26.5, 30.4, 32.8], "energy_meV_per_formula_unit": [0.0, 6.2, 12.9, 7.7, -6.7, -24.9, -33.7], "largest_force_left_eV_per_A": 0.05}}, "top": {"r²SCAN+rVV10": {"a_b_c_A": [5.221, 5.064, 5.117], "angles_deg": [86.5, 87.2, 87.3], "volume_per_cation_site_A3": 33.69, "by_element": {"La": {"coordination": 7.2, "bond_A": 2.398, "bader_charge_e": 2.15}, "Hf": {"coordination": 6.4, "bond_A": 2.108, "bader_charge_e": 2.72}, "Zr": {"coordination": 6.3, "bond_A": 2.119, "bader_charge_e": 2.68}, "O": {"coordination": 3.2, "bond_A": 2.12, "bader_charge_e": -1.35}}, "mean_anion_shifts_from_fluorite_A": {"tetragonal_along_a": 0.333, "polar_along_c": 0.188, "antipolar_along_c": 0.167}, "mean_stress_in_the_plane_GPa": -8.5}, "gap_eV": {"r²SCAN+rVV10": 4.43, "HSE06": 5.55}}}, "with the layers changing roles": {"motion": "The spacer layers turn polar as the polar ones turn into spacers. Halfway is the Pbcn structure, or the tetragonal one where the antipolar shift vanishes.", "barrier_meV_per_formula_unit": {"r²SCAN+rVV10": 40.8, "r²SCAN": 38.0, "HSE06": 34.7}, "polarisation_uC_per_cm2": {"r²SCAN+rVV10": 48.2, "r²SCAN": 44.9}, "steepest_slope_as_a_field_there_and_back_MV_per_cm": {"r²SCAN+rVV10": [6.4, 3.1], "r²SCAN": [9.6, 5.2]}, "reversed_state's_energy_meV_per_formula_unit": {"r²SCAN+rVV10": 35.8, "r²SCAN": 35.2}, "antipolar_shift_near_halfway_A": {"r²SCAN+rVV10": 0.06, "r²SCAN": 0.05}, "r²SCAN+rVV10": {"polarisation_normal_to_the_film_uC_per_cm2": 29.1, "anions'_mean_travel_against_the_cations_A": 0.515, "effective_charge_of_an_anion_over_that_travel_e": -1.97, "images": {"charge_switched_uC_per_cm2": [0.0, 9.5, 21.4, 30.3, 36.6, 40.8, 42.9, 45.5, 54.3, 67.6, 81.5, 88.4, 96.4], "energy_meV_per_formula_unit": [0.0, 6.8, 10.5, 8.7, 4.7, 3.3, 4.8, 8.9, 15.5, 32.7, 41.0, 38.9, 35.8], "largest_force_left_eV_per_A": 0.07}}, "top": {"r²SCAN+rVV10": {"a_b_c_A": [5.225, 5.057, 5.091], "angles_deg": [86.9, 87.4, 87.3], "volume_per_cation_site_A3": 33.51, "by_element": {"La": {"coordination": 7.1, "bond_A": 2.375, "bader_charge_e": 2.13}, "Hf": {"coordination": 6.4, "bond_A": 2.11, "bader_charge_e": 2.72}, "Zr": {"coordination": 6.4, "bond_A": 2.119, "bader_charge_e": 2.68}, "O": {"coordination": 3.2, "bond_A": 2.124, "bader_charge_e": -1.35}}, "mean_anion_shifts_from_fluorite_A": {"tetragonal_along_a": 0.296, "polar_along_c": -0.158, "antipolar_along_c": 0.153}, "mean_stress_in_the_plane_GPa": -9.8}, "gap_eV": {"r²SCAN+rVV10": 3.98, "HSE06": 5.06}}}, "across the cation planes": {"motion": "The threefold oxygens go on through a plane of cations, by the Pbcm structure. That moves charge the opposite way to the other two routes.", "barrier_meV_per_formula_unit": {"r²SCAN+rVV10": 110.1, "r²SCAN": 124.6, "PBEsol": 115.2, "LDA": 109.5, "HSE06": 141.1}, "polarisation_uC_per_cm2": {"r²SCAN+rVV10": 62.2, "r²SCAN": 64.2, "PBEsol": 63.4, "LDA": 63.5}, "steepest_slope_as_a_field_there_and_back_MV_per_cm": {"r²SCAN+rVV10": [13.8, 13.5], "r²SCAN": [14.6, 14.7], "PBEsol": [13.9, 14.0], "LDA": [14.0, 14.0]}, "reversed_state's_energy_meV_per_formula_unit": {"r²SCAN+rVV10": 13.5, "r²SCAN": 17.3, "PBEsol": 16.0, "LDA": 14.0}, "r²SCAN+rVV10": {"polarisation_normal_to_the_film_uC_per_cm2": 37.6, "anions'_mean_travel_against_the_cations_A": 0.645, "effective_charge_of_an_anion_over_that_travel_e": -2.03, "images": {"charge_switched_uC_per_cm2": [0.0, 5.7, 14.4, 24.9, 37.8, 51.8, 66.6, 86.4, 103.5, 116.3, 124.4], "energy_meV_per_formula_unit": [0.0, 3.5, 21.4, 50.1, 78.2, 101.5, 110.3, 94.1, 54.1, 21.9, 13.5], "largest_force_left_eV_per_A": 0.04}}, "top": {"r²SCAN+rVV10": {"a_b_c_A": [5.225, 4.988, 5.016], "angles_deg": [88.5, 88.2, 88.0], "volume_per_cation_site_A3": 32.63, "by_element": {"La": {"coordination": 6.6, "bond_A": 2.397, "bader_charge_e": 2.12}, "Hf": {"coordination": 6.2, "bond_A": 2.097, "bader_charge_e": 2.7}, "Zr": {"coordination": 6.2, "bond_A": 2.119, "bader_charge_e": 2.67}, "O": {"coordination": 3.1, "bond_A": 2.106, "bader_charge_e": -1.35}}, "mean_anion_shifts_from_fluorite_A": {"tetragonal_along_a": 0.363, "polar_along_c": 0.614, "antipolar_along_c": 0.618}, "mean_stress_in_the_plane_GPa": -9.1}, "gap_eV": {"r²SCAN+rVV10": 3.82, "HSE06": 4.88}}}}, "easiest_uniform_route": {"r²SCAN+rVV10": "with the layers changing roles", "HSE06": "with the layers changing roles"}, "lowest_free_path_found": {"search": "PET-MAD relaxed 8 paths, towards 2 reversed states. The one that was kept, by its r²SCAN+rVV10 top, began as the route across the cation planes, taken by single rows of oxygen. It has 8 high summits in PET-MAD, of which r²SCAN+rVV10 refined 1.", "barrier_meV_per_formula_unit": {"r²SCAN+rVV10": 27.3, "r²SCAN": 29.8, "PBEsol": 26.4, "LDA": 26.5, "HSE06": 33.7}, "PET-MAD": {"deepest_well_on_the_way_under_both_polar_states_meV_per_formula_unit": 8}, "r²SCAN+rVV10": {"barrier_eV_per_cell": 0.87, "barrier_over_the_lowest_uniform_one": 0.67, "rows_of_oxygen_at_the_top": {"under a fifth of the way": 0, "on their way": 4, "over four fifths of the way": 4}}, "top": {"r²SCAN+rVV10": {"a_b_c_A": [5.191, 5.029, 5.093], "angles_deg": [87.2, 87.7, 88.0], "volume_per_cation_site_A3": 33.15, "by_element": {"La": {"coordination": 6.5, "bond_A": 2.36, "bader_charge_e": 2.12}, "Hf": {"coordination": 6.5, "bond_A": 2.107, "bader_charge_e": 2.71}, "Zr": {"coordination": 6.6, "bond_A": 2.127, "bader_charge_e": 2.67}, "O": {"coordination": 3.3, "bond_A": 2.121, "bader_charge_e": -1.35}}, "mean_anion_shifts_from_fluorite_A": {"tetragonal_along_a": 0.311, "polar_along_c": 0.747, "antipolar_along_c": 0.751}, "mean_stress_in_the_plane_GPa": -10.7}, "gap_eV": {"r²SCAN+rVV10": 3.6, "HSE06": 4.66}}}, "changes": {"from": "Hf0.5Zr0.5O2 with La on 6.25% of the cation sites and compensating vacancies on 1.56% of the O sites, as a (111) film at 0% biaxial strain", "the barrier to uniform reversal across the cation planes, in meV per formula unit": {"r²SCAN+rVV10": -27.2, "r²SCAN": -23.1, "PBEsol": -23.2, "LDA": -27.5, "HSE06": -22.7, "methods_agree_on_the_sign": "yes"}, "the barrier on the lowest free path found, in meV per formula unit": {"r²SCAN+rVV10": -13.4, "r²SCAN": -16.8, "PBEsol": -15.9, "LDA": -13.9, "HSE06": -19.4, "methods_agree_on_the_sign": "yes"}, "the polarisation that reverses across the cation planes, in μC/cm²": {"r²SCAN+rVV10": -3.2, "r²SCAN": -2.5, "PBEsol": -2.3, "LDA": -1.9, "methods_agree_on_the_sign": "yes"}}, "r²SCAN+rVV10_structure_at_the_top_with_the_layers_changing_roles": {"cell_A": [[10.442, 0.281, 0.266], [0.197, 10.109, 0.266], [0.197, 0.281, 10.176]], "fractional_positions": {"La": "0.9991 0.9994 0.0282; 0.2486 0.5008 0.2674", "Hf": "0.0038 0.9987 0.5258; 0.9887 0.2630 0.7805; 0.0154 0.4890 0.5293; 0.9800 0.7545 0.2756; 0.2675 0.2603 0.5331; 0.2630 0.7622 0.5320; 0.4954 0.2414 0.2773; 0.4896 0.2617 0.7830; 0.5141 0.5115 0.0127; 0.5119 0.4910 0.5291; 0.4867 0.7656 0.2803; 0.7488 0.0081 0.7824; 0.7543 0.2653 0.0376; 0.7640 0.2615 0.5405; 0.7561 0.7636 0.0307", "Zr": "0.9854 0.2633 0.2839; 0.0067 0.5015 0.0228; 0.9832 0.7567 0.7672; 0.2387 0.9990 0.2883; 0.2418 0.9998 0.7716; 0.2415 0.2364 0.0059; 0.2431 0.5085 0.7788; 0.2625 0.7661 0.0322; 0.5060 0.0037 0.0248; 0.5127 0.9950 0.5336; 0.4850 0.7603 0.7739; 0.7501 0.0128 0.2846; 0.7350 0.5052 0.2812; 0.7492 0.5069 0.7757; 0.7602 0.7607 0.5286", "O": "0.1638 0.1054 0.1300; 0.0762 0.1048 0.3669; 0.1695 0.1028 0.6077; 0.1113 0.1336 0.8721; 0.1044 0.3587 0.1449; 0.1331 0.3521 0.4114; 0.1165 0.3618 0.6562; 0.1406 0.3760 0.8970; 0.1644 0.6019 0.0841; 0.0705 0.6062 0.3715; 0.1675 0.6049 0.6118; 0.0757 0.6055 0.8548; 0.1200 0.8465 0.1636; 0.1399 0.8690 0.4104; 0.1078 0.8687 0.6514; 0.1472 0.8639 0.8919; 0.4047 0.1801 0.1177; 0.3307 0.1519 0.3698; 0.4194 0.1480 0.6288; 0.3492 0.1344 0.8714; 0.4040 0.3793 0.4034; 0.3627 0.3900 0.6553; 0.3893 0.3866 0.9201; 0.4130 0.6426 0.1265; 0.3272 0.6713 0.3707; 0.4174 0.6448 0.6230; 0.3373 0.6454 0.8736; 0.3606 0.8998 0.1511; 0.3948 0.8991 0.4045; 0.3605 0.8879 0.6497; 0.3934 0.8883 0.9019; 0.6448 0.1219 0.1345; 0.5893 0.1071 0.3804; 0.6675 0.1061 0.6234; 0.5950 0.1208 0.8765; 0.5835 0.3781 0.1513; 0.6484 0.3606 0.4021; 0.6123 0.3616 0.6535; 0.6432 0.3750 0.9001; 0.6637 0.6088 0.1139; 0.5708 0.6042 0.3682; 0.6670 0.6001 0.6115; 0.5908 0.6178 0.8649; 0.6024 0.8686 0.1460; 0.6404 0.8654 0.3992; 0.6123 0.8623 0.6528; 0.6392 0.8781 0.9023; 0.8829 0.1489 0.1596; 0.8383 0.1387 0.4038; 0.9159 0.1397 0.6480; 0.8384 0.1452 0.8927; 0.8486 0.3943 0.1507; 0.8891 0.3953 0.4060; 0.8653 0.3865 0.6534; 0.8910 0.3864 0.9050; 0.9171 0.6537 0.1179; 0.8175 0.6549 0.3632; 0.9124 0.6417 0.6210; 0.8291 0.6443 0.8753; 0.8418 0.8818 0.1591; 0.8943 0.8887 0.4003; 0.8548 0.8913 0.6440; 0.8818 0.8804 0.8902"}}, "notes_on_the_results": {"doubts": ["In PBEsol, the reversed state of the route with the layers changing roles relaxed to a structure nearer to the tetragonal phase. It ended 0.32 Å rms from the pure tetragonal phase, with 1 atom over 0.7 Å from its sites, and 15% of the way to the polar phase.", "In LDA, the reversed state of the route with the layers changing roles relaxed to a structure nearer to the tetragonal phase. It ended 0.32 Å rms from the pure tetragonal phase, with 2 atoms over 0.7 Å from its sites, and 20% of the way to the antipolar phase."]}, "run_times": ["tighter r²SCAN+rVV10 relaxations of the phases in our DFT code, 6 runs (95 atoms): 98 to 703 s each on 8 vCPUs (Intel Xeon).", "one route's r²SCAN+rVV10 relaxations and elastic bands in our DFT code, with starts and steps from PET-MAD, 3 runs (95 atoms): 753 to 2,704 s each on 8 vCPUs (Intel Xeon).", "a search for paths with PET-MAD, and its r²SCAN+rVV10 saddles in our DFT code, 2 runs (95 atoms): 1,082 to 1,644 s each on 16 vCPUs (Intel Xeon).", "r²SCAN+rVV10 single points in our DFT code, with a search for lower electronic states and Bader charges (95 atoms): 4,675 s on 8 vCPUs (Intel Xeon).", "the phases, bands and saddle relaxed again in r²SCAN, in our DFT code, with steps from PET-MAD (95 atoms): 1,917 s on 8 vCPUs (Intel Xeon).", "tighter r²SCAN relaxations of the phases in our DFT code (95 atoms): 396 s on 8 vCPUs (Intel Xeon).", "r²SCAN single points in our DFT code, with a search for lower electronic states (95 atoms): 731 s on 8 vCPUs (AMD EPYC).", "the phases, bands and saddle relaxed again in PBEsol, in our DFT code, with steps from PET-MAD (95 atoms): 1,114 s on 8 vCPUs (Intel Xeon).", "tighter PBEsol relaxations of the phases in our DFT code (95 atoms): 183 s on 8 vCPUs (AMD EPYC).", "PBEsol single points in our DFT code, with a search for lower electronic states (95 atoms): 236 s on 8 vCPUs (Intel Xeon).", "the phases, bands and saddle relaxed again in LDA, in our DFT code, with steps from PET-MAD (95 atoms): 873 s on 8 vCPUs (Intel Xeon).", "tighter LDA relaxations of the phases in our DFT code (95 atoms): 672 s on 8 vCPUs (Intel Xeon).", "LDA single points in our DFT code, with a search for lower electronic states (95 atoms): 199 s on 8 vCPUs (AMD EPYC).", "HSE06 single points in our DFT code, with a search for lower electronic states (95 atoms): 2,025 s on 16 vCPUs (AMD EPYC).", "r²SCAN+rVV10 single points in our DFT code, with a search for lower electronic states and Berry phases (95 atoms): 3,008 s on 8 vCPUs (Intel Xeon).", "r²SCAN single points in our DFT code, with a search for lower electronic states and Berry phases (95 atoms): 1,901 s on 8 vCPUs (Intel Xeon).", "PBEsol single points in our DFT code, with a search for lower electronic states and Berry phases (95 atoms): 216 s on 8 vCPUs (Intel Xeon).", "LDA single points in our DFT code, with a search for lower electronic states and Berry phases (95 atoms): 401 s on 8 vCPUs (Intel Xeon).", "HSE06 single points in our DFT code, with a search for lower electronic states, 2 runs (95 atoms): 14 to 30 s each on one H100."]}